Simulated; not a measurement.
{"series": "ZrO2 with n Lu on cation sites and n Ta on cation sites, in a cell of 32 formula units, stress-free", "what_changes": "the number n", "about": "These values are gathered from the members' own records, and the series may have further members that aren't given here. A pair of members is compared in the methods that have both. The methods disagree on it if two put it in opposite orders, each by more than any stated margin, and it's otherwise too close to tell if one is within that margin. Signs are counted likewise. A percentage is null where the mean size is within the margin. Agreement between methods doesn't show that they're right.", "quantities": [{"quantity": "the monoclinic (P2₁/c) phase's energy over the polar phase's, in meV per formula unit", "methods_and_checks": ["DFT, from structures that the learned potential PET-MAD proposed. Each semilocal functional has its own relaxations, and any other method is a single point on those of r²SCAN+rVV10. The nearest checks against measurements follow, for r²SCAN+rVV10. The tetragonal phase's energy over the monoclinic's at 0 K, against the heats of that change in hot HfO2 and ZrO2: 28% too high on 2 values (mark 30%); the change is 98% off. This missed our marks. Whether the dopants with which one lab found a high remanent polarisation (Y, La, Sr, Ba, Nd, Sm and Er) favour polar over monoclinic HfO2, at 6.25%, more than those with a low one (Al, Ga, In, Mg, Co and Ni): 42 of 42 pairs go the right way. This met our marks. The order within either group wasn't tested. Which way HfO2's phases move with more Y, Sr, Ba, Mg or Ce, against experiment: 5 of 6 go the right way. This met our marks. The wrong one is Mg's."], "members": [{"member": "n = 0 (Zr32O64)", "r²SCAN+rVV10": -34.2, "r²SCAN": -50.4, "PBEsol": -52.7, "LDA": -39.5, "HSE06": -62.7, "RPA@r²SCAN": -39.3}, {"member": "n = 1 (Zr30LuTaO64)", "r²SCAN+rVV10": -33.0, "r²SCAN": -48.9, "PBEsol": -51.4, "LDA": -38.6, "HSE06": -60.0}, {"member": "n = 2 (Zr28Lu2Ta2O64)", "r²SCAN+rVV10": -31.3, "r²SCAN": -47.2, "PBEsol": -49.7, "LDA": -37.0, "HSE06": -58.1}, {"member": "n = 4 (Zr24Lu4Ta4O64)", "r²SCAN+rVV10": -24.5, "r²SCAN": -39.8, "PBEsol": -43.1, "LDA": -31.1, "HSE06": -49.2}], "agreement": {"margin": 2.0, "all methods": {"on_each_member's_sign": {"agree": 4, "disagree": 0}, "on_each_pair's_order": {"agree": 4, "disagree": 0, "too_close_to_tell": 2}}, "r²SCAN against r²SCAN+rVV10": {"on_each_member's_sign": {"agree": 4, "disagree": 0}, "on_each_pair's_order": {"agree": 4, "disagree": 0, "too_close_to_tell": 2}, "mean_difference": -15.8, "mean_absolute_difference_as_percent_of_the_mean_size": 51.5, "mean_absolute_difference_in_changes_between_members_as_percent_of_their_mean_size": 8.8}, "PBEsol against r²SCAN+rVV10": {"on_each_member's_sign": {"agree": 4, "disagree": 0}, "on_each_pair's_order": {"agree": 4, "disagree": 0, "too_close_to_tell": 2}, "mean_difference": -18.5, "mean_absolute_difference_as_percent_of_the_mean_size": 60.1, "mean_absolute_difference_in_changes_between_members_as_percent_of_their_mean_size": 2.3}, "LDA against r²SCAN+rVV10": {"on_each_member's_sign": {"agree": 4, "disagree": 0}, "on_each_pair's_order": {"agree": 4, "disagree": 0, "too_close_to_tell": 2}, "mean_difference": -5.8, "mean_absolute_difference_as_percent_of_the_mean_size": 18.9, "mean_absolute_difference_in_changes_between_members_as_percent_of_their_mean_size": 13.0}, "HSE06 against r²SCAN+rVV10": {"on_each_member's_sign": {"agree": 4, "disagree": 0}, "on_each_pair's_order": {"agree": 4, "disagree": 0, "too_close_to_tell": 2}, "mean_difference": -26.8, "mean_absolute_difference_as_percent_of_the_mean_size": 87.0, "mean_absolute_difference_in_changes_between_members_as_percent_of_their_mean_size": 37.7}}}, {"quantity": "the tetragonal (P4₂/nmc) phase's energy over the polar phase's, in meV per formula unit", "methods_and_checks": ["DFT, from structures that the learned potential PET-MAD proposed. Each semilocal functional has its own relaxations, and any other method is a single point on those of r²SCAN+rVV10. The nearest checks against measurements follow, for r²SCAN+rVV10. The tetragonal phase's energy over the monoclinic's at 0 K, against the heats of that change in hot HfO2 and ZrO2: 28% too high on 2 values (mark 30%); the change is 98% off. This missed our marks. Whether the dopants with which one lab found a high remanent polarisation (Y, La, Sr, Ba, Nd, Sm and Er) favour polar over monoclinic HfO2, at 6.25%, more than those with a low one (Al, Ga, In, Mg, Co and Ni): 42 of 42 pairs go the right way. This met our marks. The order within either group wasn't tested. Which way HfO2's phases move with more Y, Sr, Ba, Mg or Ce, against experiment: 5 of 6 go the right way. This met our marks. The wrong one is Mg's."], "members": [{"member": "n = 0 (Zr32O64)", "r²SCAN+rVV10": 26.8, "r²SCAN": 30.4, "PBEsol": 26.0, "LDA": 10.1, "HSE06": 31.7, "RPA@r²SCAN": 24.3}, {"member": "n = 1 (Zr30LuTaO64)", "r²SCAN+rVV10": 26.5, "r²SCAN": 29.8, "PBEsol": 26.3, "LDA": 11.3, "HSE06": 31.0}, {"member": "n = 2 (Zr28Lu2Ta2O64)", "r²SCAN+rVV10": 24.0, "r²SCAN": 26.3, "PBEsol": 24.5, "LDA": 10.7, "HSE06": 27.0}, {"member": "n = 4 (Zr24Lu4Ta4O64)", "r²SCAN+rVV10": 4.4, "r²SCAN": 5.7, "PBEsol": 7.3, "LDA": -1.9, "HSE06": 5.4}], "agreement": {"margin": 2.0, "all methods": {"on_each_member's_sign": {"agree": 3, "disagree": 0, "too_close_to_tell": 1}, "on_each_pair's_order": {"agree": 3, "disagree": 0, "too_close_to_tell": 3}}, "r²SCAN against r²SCAN+rVV10": {"on_each_member's_sign": {"agree": 4, "disagree": 0}, "on_each_pair's_order": {"agree": 5, "disagree": 0, "too_close_to_tell": 1}, "mean_difference": 2.62, "mean_absolute_difference_as_percent_of_the_mean_size": 12.9, "mean_absolute_difference_in_changes_between_members_as_percent_of_their_mean_size": 11.3}, "PBEsol against r²SCAN+rVV10": {"on_each_member's_sign": {"agree": 4, "disagree": 0}, "on_each_pair's_order": {"agree": 3, "disagree": 0, "too_close_to_tell": 3}, "mean_difference": 0.6, "mean_absolute_difference_as_percent_of_the_mean_size": 5.4, "mean_absolute_difference_in_changes_between_members_as_percent_of_their_mean_size": 16.9}, "LDA against r²SCAN+rVV10": {"on_each_member's_sign": {"agree": 3, "disagree": 0, "too_close_to_tell": 1}, "on_each_pair's_order": {"agree": 3, "disagree": 0, "too_close_to_tell": 3}, "mean_difference": -12.9, "mean_absolute_difference_as_percent_of_the_mean_size": 63.0, "mean_absolute_difference_in_changes_between_members_as_percent_of_their_mean_size": 47.5}, "HSE06 against r²SCAN+rVV10": {"on_each_member's_sign": {"agree": 4, "disagree": 0}, "on_each_pair's_order": {"agree": 5, "disagree": 0, "too_close_to_tell": 1}, "mean_difference": 3.35, "mean_absolute_difference_as_percent_of_the_mean_size": 16.4, "mean_absolute_difference_in_changes_between_members_as_percent_of_their_mean_size": 18.9}}}, {"quantity": "the polar phase's gap, in eV", "methods_and_checks": ["DFT, from structures that the learned potential PET-MAD proposed. Each semilocal functional has its own relaxations, and any other method is a single point on those of r²SCAN+rVV10. The gap counts a defect's level. The nearest checks against measurements follow. The HSE06 gap, against a film of Hf0.5Zr0.5O2: 6% too high on 1 value (mark 10%). This met our marks."], "members": [{"member": "n = 0 (Zr32O64)", "r²SCAN+rVV10": 4.4, "r²SCAN": 4.4, "PBEsol": 3.87, "LDA": 3.9, "HSE06": 5.52, "G₀W₀@r²SCAN": 5.76}, {"member": "n = 1 (Zr30LuTaO64)", "r²SCAN+rVV10": 4.13, "r²SCAN": 4.14, "PBEsol": 3.63, "LDA": 3.62, "HSE06": 5.25}, {"member": "n = 2 (Zr28Lu2Ta2O64)", "r²SCAN+rVV10": 4.14, "r²SCAN": 4.15, "PBEsol": 3.63, "LDA": 3.63, "HSE06": 5.27}, {"member": "n = 4 (Zr24Lu4Ta4O64)", "r²SCAN+rVV10": 4.0, "r²SCAN": 4.03, "PBEsol": 3.52, "LDA": 3.49, "HSE06": 5.17}], "agreement": {"margin": 0.03, "all methods": {"on_each_member's_sign": {"agree": 4, "disagree": 0}, "on_each_pair's_order": {"agree": 5, "disagree": 0, "too_close_to_tell": 1}}, "r²SCAN against r²SCAN+rVV10": {"on_each_member's_sign": {"agree": 4, "disagree": 0}, "on_each_pair's_order": {"agree": 5, "disagree": 0, "too_close_to_tell": 1}, "mean_difference": 0.0125, "mean_absolute_difference_as_percent_of_the_mean_size": 0.3, "mean_absolute_difference_in_changes_between_members_as_percent_of_their_mean_size": 7.4}, "PBEsol against r²SCAN+rVV10": {"on_each_member's_sign": {"agree": 4, "disagree": 0}, "on_each_pair's_order": {"agree": 5, "disagree": 0, "too_close_to_tell": 1}, "mean_difference": -0.505, "mean_absolute_difference_as_percent_of_the_mean_size": 12.1, "mean_absolute_difference_in_changes_between_members_as_percent_of_their_mean_size": 13.2}, "LDA against r²SCAN+rVV10": {"on_each_member's_sign": {"agree": 4, "disagree": 0}, "on_each_pair's_order": {"agree": 5, "disagree": 0, "too_close_to_tell": 1}, "mean_difference": -0.507, "mean_absolute_difference_as_percent_of_the_mean_size": 12.2, "mean_absolute_difference_in_changes_between_members_as_percent_of_their_mean_size": 2.5}, "HSE06 against r²SCAN+rVV10": {"on_each_member's_sign": {"agree": 4, "disagree": 0}, "on_each_pair's_order": {"agree": 5, "disagree": 0, "too_close_to_tell": 1}, "mean_difference": 1.13, "mean_absolute_difference_as_percent_of_the_mean_size": 27.2, "mean_absolute_difference_in_changes_between_members_as_percent_of_their_mean_size": 13.2}}}, {"quantity": "the barrier to uniform reversal by the tetragonal structure, in meV per formula unit", "methods_and_checks": ["DFT, from structures that the learned potential PET-MAD proposed. Each semilocal functional has its own relaxations, and any other method is a single point on those of r²SCAN+rVV10. A barrier is its top over the starting state, so it leaves out the larger climb from any lower structure on the way. Barriers have no measured values. The nearest checks against measurements follow, for r²SCAN+rVV10. The steepest slope of a uniform reversal's energy against its polarisation, on the route where it's least, against the coercive fields along c of (111) HfO2 films with Ce, Y or Zr: 7.7 times as large on 5 values (mark 50%). This missed our marks. Films switch by nuclei and moving walls."], "members": [{"member": "n = 0 (Zr32O64)", "r²SCAN+rVV10": 42.2, "r²SCAN": 40.8, "PBEsol": 41.5, "LDA": 39.0, "HSE06": 41.1, "RPA@r²SCAN": 45.6}, {"member": "n = 1 (Zr30LuTaO64)", "r²SCAN+rVV10": 41.1, "r²SCAN": 39.5, "PBEsol": 40.6, "LDA": 38.4, "HSE06": 39.7}, {"member": "n = 2 (Zr28Lu2Ta2O64)", "note": "Its own record lists a doubt. The free path reaches the same state as the route by the tetragonal structure over a lower top whose rows are also in step, so that band's barrier may be only an upper bound. The rest of the free path needn't be uniform, though.", "r²SCAN": 40.9, "PBEsol": 41.2, "LDA": 37.5, "HSE06": 40.0}, {"member": "n = 4 (Zr24Lu4Ta4O64)", "r²SCAN+rVV10": 40.1, "r²SCAN": 37.0, "PBEsol": 40.5, "LDA": 40.1, "HSE06": 36.8}]}, {"quantity": "the barrier to uniform reversal across the cation planes, in meV per formula unit", "methods_and_checks": ["DFT, from structures that the learned potential PET-MAD proposed. Each semilocal functional has its own relaxations, and any other method is a single point on those of r²SCAN+rVV10. A barrier is its top over the starting state, so it leaves out the larger climb from any lower structure on the way. Barriers have no measured values. The nearest checks against measurements follow, for r²SCAN+rVV10. The steepest slope of a uniform reversal's energy against its polarisation, on the route where it's least, against the coercive fields along c of (111) HfO2 films with Ce, Y or Zr: 7.7 times as large on 5 values (mark 50%). This missed our marks. Films switch by nuclei and moving walls."], "members": [{"member": "n = 0 (Zr32O64)", "r²SCAN+rVV10": 129.1, "r²SCAN": 142.4, "PBEsol": 134.8, "LDA": 130.7, "HSE06": 163.8, "RPA@r²SCAN": 144.0}, {"member": "n = 1 (Zr30LuTaO64)", "r²SCAN+rVV10": 131.1, "r²SCAN": 144.1, "PBEsol": 136.3, "LDA": 132.7, "HSE06": 165.1}, {"member": "n = 2 (Zr28Lu2Ta2O64)", "r²SCAN+rVV10": 128.7, "r²SCAN": 141.0, "PBEsol": 134.0, "LDA": 131.1, "HSE06": 161.6}, {"member": "n = 4 (Zr24Lu4Ta4O64)", "r²SCAN+rVV10": 130.5, "r²SCAN": 142.1, "PBEsol": 134.4, "LDA": 132.8, "HSE06": 160.9}], "agreement": {"margin": 2.0, "all methods": {"on_each_member's_sign": {"agree": 4, "disagree": 0}, "on_each_pair's_order": {"agree": 0, "disagree": 1, "too_close_to_tell": 5}}, "r²SCAN against r²SCAN+rVV10": {"on_each_member's_sign": {"agree": 4, "disagree": 0}, "on_each_pair's_order": {"agree": 1, "disagree": 0, "too_close_to_tell": 5}, "mean_difference": 12.6, "mean_absolute_difference_as_percent_of_the_mean_size": 9.7, "mean_absolute_difference_in_changes_between_members_as_percent_of_their_mean_size": null}, "PBEsol against r²SCAN+rVV10": {"on_each_member's_sign": {"agree": 4, "disagree": 0}, "on_each_pair's_order": {"agree": 1, "disagree": 0, "too_close_to_tell": 5}, "mean_difference": 5.03, "mean_absolute_difference_as_percent_of_the_mean_size": 3.9, "mean_absolute_difference_in_changes_between_members_as_percent_of_their_mean_size": null}, "LDA against r²SCAN+rVV10": {"on_each_member's_sign": {"agree": 4, "disagree": 0}, "on_each_pair's_order": {"agree": 0, "disagree": 0, "too_close_to_tell": 6}, "mean_difference": 1.98, "mean_absolute_difference_as_percent_of_the_mean_size": 1.5, "mean_absolute_difference_in_changes_between_members_as_percent_of_their_mean_size": null}, "HSE06 against r²SCAN+rVV10": {"on_each_member's_sign": {"agree": 4, "disagree": 0}, "on_each_pair's_order": {"agree": 1, "disagree": 0, "too_close_to_tell": 5}, "mean_difference": 33.0, "mean_absolute_difference_as_percent_of_the_mean_size": 25.4, "mean_absolute_difference_in_changes_between_members_as_percent_of_their_mean_size": null}}}, {"quantity": "the barrier on the lowest free path found, in meV per formula unit", "methods_and_checks": ["DFT, from structures that the learned potential PET-MAD proposed. Each semilocal functional has its own relaxations, and any other method is a single point on those of r²SCAN+rVV10. A barrier is its top over the starting state, so it leaves out the larger climb from any lower structure on the way. On a free path the rows of atoms needn't reverse in step, so its barrier depends on the cell's size. The main method is r²SCAN+rVV10. The other methods have only the saddle that is highest in the main one. Barriers have no measured values. The nearest checks against measurements follow, for r²SCAN+rVV10. The steepest slope of a uniform reversal's energy against its polarisation, on the route where it's least, against the coercive fields along c of (111) HfO2 films with Ce, Y or Zr: 7.7 times as large on 5 values (mark 50%). This missed our marks. Films switch by nuclei and moving walls."], "members": [{"member": "n = 0 (Zr32O64)", "note": "Its rows are in step at its top.", "r²SCAN+rVV10": 42.2, "r²SCAN": 40.8, "PBEsol": 41.6, "LDA": 38.3, "HSE06": 40.9}, {"member": "n = 1 (Zr30LuTaO64)", "r²SCAN+rVV10": 36.3, "r²SCAN": 35.8, "PBEsol": 35.5, "LDA": 31.2, "HSE06": 35.2}, {"member": "n = 2 (Zr28Lu2Ta2O64)", "note": "Its rows are in step at its top.", "r²SCAN+rVV10": 36.8, "r²SCAN": 35.4, "PBEsol": 36.5, "LDA": 33.7, "HSE06": 34.8}, {"member": "n = 4 (Zr24Lu4Ta4O64)", "r²SCAN+rVV10": 29.3, "r²SCAN": 26.1, "PBEsol": 30.4, "LDA": 30.0, "HSE06": 24.2}], "agreement": {"margin": 2.0, "all methods": {"on_each_member's_sign": {"agree": 4, "disagree": 0}, "on_each_pair's_order": {"agree": 4, "disagree": 0, "too_close_to_tell": 2}}, "r²SCAN against r²SCAN+rVV10": {"on_each_member's_sign": {"agree": 4, "disagree": 0}, "on_each_pair's_order": {"agree": 5, "disagree": 0, "too_close_to_tell": 1}, "mean_difference": -1.63, "mean_absolute_difference_as_percent_of_the_mean_size": 4.5, "mean_absolute_difference_in_changes_between_members_as_percent_of_their_mean_size": 20.7}, "PBEsol against r²SCAN+rVV10": {"on_each_member's_sign": {"agree": 4, "disagree": 0}, "on_each_pair's_order": {"agree": 5, "disagree": 0, "too_close_to_tell": 1}, "mean_difference": -0.15, "mean_absolute_difference_as_percent_of_the_mean_size": 1.9, "mean_absolute_difference_in_changes_between_members_as_percent_of_their_mean_size": 15.3}, "LDA against r²SCAN+rVV10": {"on_each_member's_sign": {"agree": 4, "disagree": 0}, "on_each_pair's_order": {"agree": 4, "disagree": 0, "too_close_to_tell": 2}, "mean_difference": -2.85, "mean_absolute_difference_as_percent_of_the_mean_size": 8.9, "mean_absolute_difference_in_changes_between_members_as_percent_of_their_mean_size": 46.4}, "HSE06 against r²SCAN+rVV10": {"on_each_member's_sign": {"agree": 4, "disagree": 0}, "on_each_pair's_order": {"agree": 5, "disagree": 0, "too_close_to_tell": 1}, "mean_difference": -2.38, "mean_absolute_difference_as_percent_of_the_mean_size": 6.6, "mean_absolute_difference_in_changes_between_members_as_percent_of_their_mean_size": 32.4}}}, {"quantity": "the polarisation that reverses by the tetragonal structure, in μC/cm²", "methods_and_checks": ["DFT, from structures that the learned potential PET-MAD proposed. Each semilocal functional has its own relaxations, and any other method is a single point on those of r²SCAN+rVV10. The nearest checks against measurements follow, for r²SCAN+rVV10. The polarisation by the tetragonal route, against spontaneous ones inferred from Y-doped HfO2 films: 12% off on 3 values (mark 20%). This met our marks. That polarisation, against √3 times the remanent one of (111) HfO2 films with Ce, Y or Zr: 2.1 times as large on 5 values (mark 20%); the changes are 46% off; 2 of 2 go the right way. This missed our marks. A remanent value counts only the part of a film that is polar and switches."], "members": [{"member": "n = 0 (Zr32O64)", "r²SCAN+rVV10": 53.7, "r²SCAN": 51.7, "PBEsol": 54.5, "LDA": 56.4}, {"member": "n = 1 (Zr30LuTaO64)", "r²SCAN+rVV10": 53.5, "r²SCAN": 51.5, "PBEsol": 54.3, "LDA": 56.4}, {"member": "n = 2 (Zr28Lu2Ta2O64)", "r²SCAN+rVV10": 53.5, "r²SCAN": 51.4, "PBEsol": 54.3, "LDA": 56.4}, {"member": "n = 4 (Zr24Lu4Ta4O64)", "r²SCAN+rVV10": 53.4, "r²SCAN": 51.1, "PBEsol": 54.1, "LDA": 56.5}], "agreement": {"margin": 0.3, "all methods": {"on_each_member's_sign": {"agree": 4, "disagree": 0}, "on_each_pair's_order": {"agree": 0, "disagree": 0, "too_close_to_tell": 6}}, "r²SCAN against r²SCAN+rVV10": {"on_each_member's_sign": {"agree": 4, "disagree": 0}, "on_each_pair's_order": {"agree": 0, "disagree": 0, "too_close_to_tell": 6}, "mean_difference": -2.1, "mean_absolute_difference_as_percent_of_the_mean_size": 3.9, "mean_absolute_difference_in_changes_between_members_as_percent_of_their_mean_size": null}, "PBEsol against r²SCAN+rVV10": {"on_each_member's_sign": {"agree": 4, "disagree": 0}, "on_each_pair's_order": {"agree": 0, "disagree": 0, "too_close_to_tell": 6}, "mean_difference": 0.775, "mean_absolute_difference_as_percent_of_the_mean_size": 1.4, "mean_absolute_difference_in_changes_between_members_as_percent_of_their_mean_size": null}, "LDA against r²SCAN+rVV10": {"on_each_member's_sign": {"agree": 4, "disagree": 0}, "on_each_pair's_order": {"agree": 0, "disagree": 0, "too_close_to_tell": 6}, "mean_difference": 2.9, "mean_absolute_difference_as_percent_of_the_mean_size": 5.4, "mean_absolute_difference_in_changes_between_members_as_percent_of_their_mean_size": null}}}, {"quantity": "the polarisation that reverses across the cation planes, in μC/cm²", "methods_and_checks": ["DFT, from structures that the learned potential PET-MAD proposed. Each semilocal functional has its own relaxations, and any other method is a single point on those of r²SCAN+rVV10. The nearest checks against measurements follow, for r²SCAN+rVV10. The polarisation by the tetragonal route, against spontaneous ones inferred from Y-doped HfO2 films: 12% off on 3 values (mark 20%). This met our marks. That polarisation, against √3 times the remanent one of (111) HfO2 films with Ce, Y or Zr: 2.1 times as large on 5 values (mark 20%); the changes are 46% off; 2 of 2 go the right way. This missed our marks. A remanent value counts only the part of a film that is polar and switches."], "members": [{"member": "n = 0 (Zr32O64)", "r²SCAN+rVV10": 66.5, "r²SCAN": 67.8, "PBEsol": 66.2, "LDA": 66.1}, {"member": "n = 1 (Zr30LuTaO64)", "r²SCAN+rVV10": 66.6, "r²SCAN": 68.1, "PBEsol": 66.4, "LDA": 66.2}, {"member": "n = 2 (Zr28Lu2Ta2O64)", "r²SCAN+rVV10": 66.6, "r²SCAN": 68.1, "PBEsol": 66.4, "LDA": 66.2}, {"member": "n = 4 (Zr24Lu4Ta4O64)", "r²SCAN+rVV10": 66.7, "r²SCAN": 68.3, "PBEsol": 66.5, "LDA": 66.1}], "agreement": {"margin": 0.3, "all methods": {"on_each_member's_sign": {"agree": 4, "disagree": 0}, "on_each_pair's_order": {"agree": 0, "disagree": 0, "too_close_to_tell": 6}}, "r²SCAN against r²SCAN+rVV10": {"on_each_member's_sign": {"agree": 4, "disagree": 0}, "on_each_pair's_order": {"agree": 0, "disagree": 0, "too_close_to_tell": 6}, "mean_difference": 1.47, "mean_absolute_difference_as_percent_of_the_mean_size": 2.2, "mean_absolute_difference_in_changes_between_members_as_percent_of_their_mean_size": null}, "PBEsol against r²SCAN+rVV10": {"on_each_member's_sign": {"agree": 4, "disagree": 0}, "on_each_pair's_order": {"agree": 0, "disagree": 0, "too_close_to_tell": 6}, "mean_difference": -0.225, "mean_absolute_difference_as_percent_of_the_mean_size": 0.3, "mean_absolute_difference_in_changes_between_members_as_percent_of_their_mean_size": null}, "LDA against r²SCAN+rVV10": {"on_each_member's_sign": {"agree": 4, "disagree": 0}, "on_each_pair's_order": {"agree": 0, "disagree": 0, "too_close_to_tell": 6}, "mean_difference": -0.45, "mean_absolute_difference_as_percent_of_the_mean_size": 0.7, "mean_absolute_difference_in_changes_between_members_as_percent_of_their_mean_size": null}}}]}